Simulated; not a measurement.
{"formula": "CaTi(BO3)2", "space_group": "R-3", "property": "Seebeck coefficient against doping and temperature", "of": {"carriers": "electrons"}, "method": {"name": "Boltzmann equation at a constant relaxation time, on HSE06's bands with spin–orbit coupling, as our own script fitted them to its levels and r²SCAN's", "program": "The DFT code and BoltzTraP2 26.3.1", "known_error": "In our only tests with gaps over 1 eV in r²SCAN, on three oxides and TiCoSb, whose gaps reach 2.2 eV, it fell short of all 14 measured coefficients, typically by a third."}, "notes": ["BoltzTraP2 interpolated the bands from 167 k-points that symmetry leaves distinct, and misses further points near the edges by about 3 meV.", "Each mass is that of one parabolic band with as many electrons and the same conductivity or Seebeck coefficient.", "The values without an axis are for grains of all orientations side by side.", "While one sign of carrier conducts, the coefficient depends on how the relaxation time changes with energy, and not on its length. The second set of values has scattering in proportion to the density of states, which in doped crystals missed measurements by more, nearly always falling short, and sometimes had the wrong sign.", "Doping only moves the Fermi level in the static crystal's bands, which is crude at 10²¹ per cm³. Phonon drag and polarons are left out, and whether the crystal can be so doped or so heated isn't calculated.", "The remaining notes are on the crystal's structure and ground state.", "In a wide-gap oxide of Ti, V, Nb, Ta, Mo or W, the gap in r²SCAN is typically 0 to 15% below the measured edge of absorption, by our tests."], "caution": "Some of these results are doubtful; see the notes after them.", "values": {"net_doping_per_cm3": [1e+18, 1e+19, 1e+20, 1e+21], "seebeck_coefficient_microvolt_per_K": {"300 K": [-792, -594, -396, -206], "600 K": [-863, -664, -466, -268], "900 K": [-896, -698, -500, -301]}, "seebeck_coefficient_with_scattering_by_density_of_states_microvolt_per_K": {"300 K": [-703, -505, -308, -126], "600 K": [-813, -615, -417, -222], "900 K": [-871, -673, -474, -278]}, "seebeck_coefficient_by_axis_microvolt_per_K": {"a": {"300 K": [-797, -598, -401, -209], "600 K": [-863, -665, -466, -268], "900 K": [-896, -697, -499, -300]}, "c": {"300 K": [-752, -553, -357, -172], "600 K": [-857, -659, -461, -266], "900 K": [-904, -706, -507, -310]}}, "conductivity_over_relaxation_time_1e18_per_ohm_m_s": {"300 K": [0.0052, 0.052, 0.51, 4.6], "600 K": [0.0026, 0.026, 0.25, 2.4], "900 K": [0.0016, 0.016, 0.16, 1.6]}, "conductivity_over_relaxation_time_by_axis_1e18_per_ohm_m_s": {"a": {"300 K": [0.0069, 0.069, 0.69, 6.3], "600 K": [0.0035, 0.035, 0.35, 3.3], "900 K": [0.0022, 0.022, 0.22, 2.1]}, "c": {"300 K": [0.0017, 0.017, 0.16, 1.3], "600 K": [0.00069, 0.0069, 0.068, 0.63], "900 K": [0.00044, 0.0044, 0.044, 0.42]}}, "fermi_level_above_the_conduction_band_bottom_eV": {"300 K": [-0.18, -0.12, -0.06, 0.01], "600 K": [-0.43, -0.31, -0.19, -0.07], "900 K": [-0.69, -0.52, -0.34, -0.15]}, "conductivity_mass_in_electron_masses": {"300 K": [5.4, 5.5, 5.5, 6.1], "600 K": [11, 11, 11, 12], "900 K": [17, 17, 17, 18]}, "seebeck_mass_in_electron_masses": {"300 K": [10, 10, 10, 10], "600 K": [8.7, 8.7, 8.7, 8.5], "900 K": [7.5, 7.5, 7.5, 7.4]}, "highest_power_factor_over_relaxation_time_1e10_W_per_m_K2_s": {"300 K": 20, "600 K": 17, "900 K": 14}, "doping_at_that_power_factor_per_cm3": {"300 K": 1e+21, "600 K": 1e+21, "900 K": 1e+21}, "seebeck_coefficient_at_that_power_factor_microvolt_per_K": {"300 K": -206, "600 K": -268, "900 K": -301}, "gap_of_these_bands_eV": 4.91}, "structure": {"cell": {"a": 4.816, "c": 15.602}, "sites": [["Ca", "3a", 0, 0, 0], ["Ti", "3b", 0, 0, 0.5], ["B", "6c", 0, 0, 0.2385], ["O", "18f", 0.0273, 0.4082, 0.9071]], "relaxed_in": "r²SCAN", "starting_structure": "a calculated one, made by putting other elements into a structure from the Materials Project or the Crystallography Open Database and relaxing it with the learned potential PET-OMat"}, "ground_state": {"method": "r²SCAN", "program": "dft", "energy_above_hull_meV_per_atom": 7, "magnetic_order": "none"}, "notes_on_the_results": {"notes": ["The electrons are so heavy that they may hop rather than move in bands, which the calculation assumes.", "The bands are r²SCAN's, corrected by a fit to HSE06's own levels at 56 k-points. Near the edges the fit misses a point that is left out of it by about 2 meV, on average.", "The bands have a gap of 4.91 eV, against a gap of 3.56 eV in r²SCAN with spin–orbit coupling.", "Within 0.3 eV of their bottom, the conduction bands have minima at the zone-boundary point k = (0, 0.5, 1) (3 valleys), at Γ (one valley, 0.02 eV higher), at Γ (one valley, 0.10 eV higher) and at Γ (one valley, 0.12 eV higher). Here k is in the reciprocal axes of the conventional cell. Valleys with a barrier of under 15 meV between them count as one.", "The highest power factor is sought among the dopings of 10¹⁷ to 10²¹ per cm³ that give the coefficient the carriers' own sign, and leave the Fermi level within 0.5 eV of the gap. At 300, 600 and 900 K it is still rising at one of those limits."]}, "run_times": {"this_property": ["r²SCAN+SOC single point with band energies, 4 runs (10 atoms, 98 k-points): from 7 s (bands at 14 k-points) to 13 s (bands at 74 k-points) on 16 vCPUs (AMD EPYC), summing to 39 s.", "Gaussian-process model of a hybrid's correction to the bands, 3 runs: 1 s each on 4 vCPUs (Intel Xeon), summing to 3 s.", "HSE06+SOC single point with band energies, 2 runs (10 atoms, 4×4×4 k-mesh, light settings): 60 s (bands at 19 k-points) and 62 s (bands at 23 k-points) on 16 vCPUs (AMD EPYC).", "BoltzTraP2, band interpolation and Boltzmann transport (10 atoms, 11 bands, 167 irreducible k-points): 7 s on 4 vCPUs (Intel Xeon).", "BoltzTraP2, band interpolation and search for valleys (10 atoms, 11 bands, 167 irreducible k-points): 3 s on 4 vCPUs (Intel Xeon).", "Together these used 44 vCPU-minutes."]}}